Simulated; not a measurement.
{"series": "Metals through graphene with a single C vacancy, at 4% biaxial tension", "what_changes": "the metal", "about": "These values are gathered from the members' own records, and the series may have further members that aren't given here. A pair of members is compared in the methods that have both. The methods disagree on it if two put it in opposite orders, each by more than any stated margin, and it's otherwise too close to tell if one is within that margin. Signs are counted likewise. A percentage is null where the mean size is within the margin. Agreement between methods doesn't show that they're right.", "quantities": [{"quantity": "the barrier for one neutral atom to pass through, from where it lands on the upper face (0 where it falls into the opening; a low one can hide a deep trap, as it leaves out the energy to get away), in eV", "methods_and_checks": ["Plane-wave PAW DFT in our DFT code, on a neutral, free-standing sheet. r²SCAN+rVV10 (in TaS₂ and NbS₂, rev-vdW-DF2) relaxed the minima and paths, which the learned potential PET-MAD-S 1.6 proposed, and the other functionals are single points at its structures. The barriers are unchecked, as we found no measured one for a metal's passage through a known opening. Against related measurements, mostly on supported sheets or bulk crystals, r²SCAN+rVV10 missed two of our marks. Taking a top under the free atom's energy plus 0.3 eV as passable, it gave 4 of 5 reported outcomes (3 of them inferred with DFT's help), but not the only one that was blocked, Au at bilayer silica. For K on graphene it gave a binding 46% (0.46 eV) stronger, and a height just over 7% lower, than those on graphite, against marks of 25% and 7%. It met our marks on 6 bond lengths in graphene's holes (1.2% off on average; 4 are EXAFS fits of N-doped carbon powders) and on adatoms' sites and magnetism (5 of 6 right, but not Co's site). The search can miss a lower path or minimum. A second one, with other random starts and twice the effort, moved 5 of 58 random cases' barriers by over 0.1 eV: one down by 0.4 eV (53%), and four up by 8 to 14%. Another learned potential led DFT to a barrier over 0.1 eV lower in 2 of 27 (by 4 to 5%), and to such a deeper minimum in 1 of 28 (by 7% of its binding). Cells about twice as large moved 10 barriers by 0.05 eV on average (1.5% of their mean, but 45% of the smallest), and their binding energies by up to 7%, though the cases that depend most on the k-mesh weren't among them. In 4 cases VASP, on the same structures, differed by up to 0.02 eV in the barrier (at most 8%) and up to 0.13 eV in the binding energy (29% of that one)."], "members": [{"member": "Li", "r²SCAN+rVV10": 1.71, "HSE06+rVV10": 1.61, "rev-vdW-DF2": 1.74, "RPBE": 1.81}, {"member": "Na", "r²SCAN+rVV10": 3.93, "HSE06+rVV10": 3.93, "rev-vdW-DF2": 4.12, "RPBE": 4.34}, {"member": "Al", "note": "In r²SCAN+rVV10 the opening holds the atom 5.6 eV more tightly than the perfect sheet does, so getting away costs more than passing.", "r²SCAN+rVV10": 0.04, "HSE06+rVV10": 0.0, "rev-vdW-DF2": 0.09, "RPBE": 0.13}, {"member": "Ti", "note": "In r²SCAN+rVV10 the opening holds the atom 6.6 eV more tightly than the perfect sheet does, so getting away costs more than passing. The program couldn't confirm that the top is a first-order saddle.", "r²SCAN+rVV10": 2.78, "HSE06+rVV10": 2.65, "rev-vdW-DF2": 2.92, "RPBE": 2.95}, {"member": "Cr", "note": "In r²SCAN+rVV10 the opening holds the atom 6.2 eV more tightly than the perfect sheet does, so getting away costs more than passing.", "r²SCAN+rVV10": 1.74, "HSE06+rVV10": 1.68, "rev-vdW-DF2": 1.77, "RPBE": 1.94}, {"member": "Mn", "note": "In r²SCAN+rVV10 the opening holds the atom 5.9 eV more tightly than the perfect sheet does, so getting away costs more than passing.", "r²SCAN+rVV10": 1.39, "HSE06+rVV10": 1.36, "rev-vdW-DF2": 1.37, "RPBE": 1.5}, {"member": "Co", "note": "In r²SCAN+rVV10 the opening holds the atom 6.7 eV more tightly than the perfect sheet does, so getting away costs more than passing.", "r²SCAN+rVV10": 1.56, "HSE06+rVV10": 1.75, "rev-vdW-DF2": 1.4, "RPBE": 1.57}, {"member": "Ni", "note": "In r²SCAN+rVV10 the opening holds the atom 5.5 eV more tightly than the perfect sheet does, so getting away costs more than passing.", "r²SCAN+rVV10": 1.1, "HSE06+rVV10": 1.15, "rev-vdW-DF2": 1.08, "RPBE": 1.18}, {"member": "Cu", "note": "In r²SCAN+rVV10 the opening holds the atom 4.3 eV more tightly than the perfect sheet does, so getting away costs more than passing.", "r²SCAN+rVV10": 0.53, "HSE06+rVV10": 0.55, "rev-vdW-DF2": 0.58, "RPBE": 0.7}, {"member": "Mo", "note": "In r²SCAN+rVV10 the opening holds the atom 7.4 eV more tightly than the perfect sheet does, so getting away costs more than passing.", "r²SCAN+rVV10": 2.64, "HSE06+rVV10": 2.57, "rev-vdW-DF2": 2.79, "RPBE": 3.03}, {"member": "Ru", "note": "In r²SCAN+rVV10 the opening holds the atom 7.3 eV more tightly than the perfect sheet does, so getting away costs more than passing.", "r²SCAN+rVV10": 2.1, "HSE06+rVV10": 2.14, "rev-vdW-DF2": 2.34, "RPBE": 2.49}, {"member": "Rh", "note": "In r²SCAN+rVV10 the opening holds the atom 7.1 eV more tightly than the perfect sheet does, so getting away costs more than passing.", "r²SCAN+rVV10": 2.01, "HSE06+rVV10": 2.12, "rev-vdW-DF2": 1.99, "RPBE": 2.24}, {"member": "Pd", "note": "In r²SCAN+rVV10 the opening holds the atom 4.6 eV more tightly than the perfect sheet does, so getting away costs more than passing. The program couldn't confirm that the top is a first-order saddle.", "r²SCAN+rVV10": 1.73, "HSE06+rVV10": 1.82, "rev-vdW-DF2": 1.83, "RPBE": 2.02}, {"member": "Ag", "note": "In r²SCAN+rVV10 the opening holds the atom 2.4 eV more tightly than the perfect sheet does, so getting away costs more than passing.", "r²SCAN+rVV10": 1.65, "HSE06+rVV10": 1.71, "rev-vdW-DF2": 1.63, "RPBE": 1.91}, {"member": "In", "note": "In r²SCAN+rVV10 the cell's moment is 3 μB at the upper landing and 1 at the top, so the barrier assumes that the spin changes freely on the way. In r²SCAN+rVV10 the opening holds the atom 1.8 eV more tightly than the perfect sheet does, so getting away costs more than passing.", "r²SCAN+rVV10": 1.38, "HSE06+rVV10": 0.77, "rev-vdW-DF2": 1.57, "RPBE": 1.98}, {"member": "W", "note": "In r²SCAN+rVV10 the opening holds the atom 8.5 eV more tightly than the perfect sheet does, so getting away costs more than passing.", "r²SCAN+rVV10": 2.51, "HSE06+rVV10": 2.46, "rev-vdW-DF2": 2.71, "RPBE": 2.92}, {"member": "Ir", "note": "In r²SCAN+rVV10 the opening holds the atom 8.7 eV more tightly than the perfect sheet does, so getting away costs more than passing.", "r²SCAN+rVV10": 1.64, "HSE06+rVV10": 1.74, "rev-vdW-DF2": 1.65, "RPBE": 1.89}, {"member": "Pt", "note": "In r²SCAN+rVV10 the opening holds the atom 6.4 eV more tightly than the perfect sheet does, so getting away costs more than passing.", "r²SCAN+rVV10": 1.45, "HSE06+rVV10": 1.54, "rev-vdW-DF2": 1.58, "RPBE": 1.75}, {"member": "Au", "note": "In r²SCAN+rVV10 the opening holds the atom 3.0 eV more tightly than the perfect sheet does, so getting away costs more than passing.", "r²SCAN+rVV10": 1.23, "HSE06+rVV10": 1.14, "rev-vdW-DF2": 1.35, "RPBE": 1.53}], "agreement": {"margin": 0.1, "all methods": {"on_each_member's_sign": {"agree": 18, "disagree": 0, "too_close_to_tell": 1}, "on_each_pair's_order": {"agree": 133, "disagree": 8, "too_close_to_tell": 30}}, "HSE06+rVV10 against r²SCAN+rVV10": {"on_each_member's_sign": {"agree": 18, "disagree": 0, "too_close_to_tell": 1}, "on_each_pair's_order": {"agree": 147, "disagree": 3, "too_close_to_tell": 21}, "mean_difference": -0.0226, "mean_absolute_difference_as_percent_of_the_mean_size": 5.8, "mean_absolute_difference_in_changes_between_members_as_percent_of_their_mean_size": 17.0}, "rev-vdW-DF2 against r²SCAN+rVV10": {"on_each_member's_sign": {"agree": 18, "disagree": 0, "too_close_to_tell": 1}, "on_each_pair's_order": {"agree": 145, "disagree": 2, "too_close_to_tell": 24}, "mean_difference": 0.0732, "mean_absolute_difference_as_percent_of_the_mean_size": 5.6, "mean_absolute_difference_in_changes_between_members_as_percent_of_their_mean_size": 12.7}, "RPBE against r²SCAN+rVV10": {"on_each_member's_sign": {"agree": 18, "disagree": 0, "too_close_to_tell": 1}, "on_each_pair's_order": {"agree": 142, "disagree": 3, "too_close_to_tell": 26}, "mean_difference": 0.251, "mean_absolute_difference_as_percent_of_the_mean_size": 14.4, "mean_absolute_difference_in_changes_between_members_as_percent_of_their_mean_size": 18.3}}}, {"quantity": "the atom's binding energy in the deepest minimum that was found at the opening with the sheet's atoms in their places, from the free atom (positive where it binds), in eV", "methods_and_checks": ["Plane-wave PAW DFT in our DFT code, on a neutral, free-standing sheet. r²SCAN+rVV10 (in TaS₂ and NbS₂, rev-vdW-DF2) relaxed the minima and paths, which the learned potential PET-MAD-S 1.6 proposed, and the other functionals are single points at its structures. The barriers are unchecked, as we found no measured one for a metal's passage through a known opening. Against related measurements, mostly on supported sheets or bulk crystals, r²SCAN+rVV10 missed two of our marks. Taking a top under the free atom's energy plus 0.3 eV as passable, it gave 4 of 5 reported outcomes (3 of them inferred with DFT's help), but not the only one that was blocked, Au at bilayer silica. For K on graphene it gave a binding 46% (0.46 eV) stronger, and a height just over 7% lower, than those on graphite, against marks of 25% and 7%. It met our marks on 6 bond lengths in graphene's holes (1.2% off on average; 4 are EXAFS fits of N-doped carbon powders) and on adatoms' sites and magnetism (5 of 6 right, but not Co's site). The search can miss a lower path or minimum. A second one, with other random starts and twice the effort, moved 5 of 58 random cases' barriers by over 0.1 eV: one down by 0.4 eV (53%), and four up by 8 to 14%. Another learned potential led DFT to a barrier over 0.1 eV lower in 2 of 27 (by 4 to 5%), and to such a deeper minimum in 1 of 28 (by 7% of its binding). Cells about twice as large moved 10 barriers by 0.05 eV on average (1.5% of their mean, but 45% of the smallest), and their binding energies by up to 7%, though the cases that depend most on the k-mesh weren't among them. In 4 cases VASP, on the same structures, differed by up to 0.02 eV in the barrier (at most 8%) and up to 0.13 eV in the binding energy (29% of that one)."], "members": [{"member": "Li", "r²SCAN+rVV10": 3.24, "HSE06+rVV10": 3.34, "rev-vdW-DF2": 3.24, "RPBE": 2.95}, {"member": "Na", "r²SCAN+rVV10": 2.34, "HSE06+rVV10": 2.39, "rev-vdW-DF2": 2.25, "RPBE": 1.98}, {"member": "Al", "r²SCAN+rVV10": 7.01, "HSE06+rVV10": 7.47, "rev-vdW-DF2": 6.81, "RPBE": 6.07}, {"member": "Ti", "note": "The program couldn't confirm that the top is a first-order saddle.", "r²SCAN+rVV10": 8.58, "HSE06+rVV10": 8.69, "rev-vdW-DF2": 9.23, "RPBE": 8.43}, {"member": "Cr", "r²SCAN+rVV10": 6.81, "HSE06+rVV10": 6.61, "rev-vdW-DF2": 7.31, "RPBE": 6.57}, {"member": "Mn", "r²SCAN+rVV10": 6.65, "HSE06+rVV10": 5.95, "rev-vdW-DF2": 7.18, "RPBE": 6.46}, {"member": "Co", "r²SCAN+rVV10": 7.8, "HSE06+rVV10": 6.88, "rev-vdW-DF2": 8.45, "RPBE": 7.54}, {"member": "Ni", "r²SCAN+rVV10": 7.21, "HSE06+rVV10": 6.46, "rev-vdW-DF2": 7.55, "RPBE": 6.71}, {"member": "Cu", "r²SCAN+rVV10": 5.09, "HSE06+rVV10": 4.68, "rev-vdW-DF2": 4.67, "RPBE": 3.98}, {"member": "Mo", "r²SCAN+rVV10": 7.88, "HSE06+rVV10": 8.17, "rev-vdW-DF2": 8.63, "RPBE": 7.6}, {"member": "Ru", "r²SCAN+rVV10": 9.27, "HSE06+rVV10": 9.18, "rev-vdW-DF2": 9.95, "RPBE": 8.89}, {"member": "Rh", "r²SCAN+rVV10": 8.91, "HSE06+rVV10": 8.83, "rev-vdW-DF2": 9.37, "RPBE": 8.32}, {"member": "Pd", "note": "The program couldn't confirm that the top is a first-order saddle.", "r²SCAN+rVV10": 6.43, "HSE06+rVV10": 6.04, "rev-vdW-DF2": 6.38, "RPBE": 5.41}, {"member": "Ag", "r²SCAN+rVV10": 2.74, "HSE06+rVV10": 2.7, "rev-vdW-DF2": 2.68, "RPBE": 1.89}, {"member": "In", "r²SCAN+rVV10": 3.06, "HSE06+rVV10": 3.17, "rev-vdW-DF2": 3.03, "RPBE": 2.38}, {"member": "W", "r²SCAN+rVV10": 9.34, "HSE06+rVV10": 9.61, "rev-vdW-DF2": 9.91, "RPBE": 8.81}, {"member": "Ir", "r²SCAN+rVV10": 10.23, "HSE06+rVV10": 10.35, "rev-vdW-DF2": 10.53, "RPBE": 9.44}, {"member": "Pt", "r²SCAN+rVV10": 8.43, "HSE06+rVV10": 8.37, "rev-vdW-DF2": 8.51, "RPBE": 7.46}, {"member": "Au", "r²SCAN+rVV10": 3.63, "HSE06+rVV10": 3.54, "rev-vdW-DF2": 3.6, "RPBE": 2.64}], "agreement": {"margin": 0.1, "all methods": {"on_each_member's_sign": {"agree": 19, "disagree": 0}, "on_each_pair's_order": {"agree": 158, "disagree": 8, "too_close_to_tell": 5}}, "HSE06+rVV10 against r²SCAN+rVV10": {"on_each_member's_sign": {"agree": 19, "disagree": 0}, "on_each_pair's_order": {"agree": 165, "disagree": 3, "too_close_to_tell": 3}, "mean_difference": -0.117, "mean_absolute_difference_as_percent_of_the_mean_size": 4.2, "mean_absolute_difference_in_changes_between_members_as_percent_of_their_mean_size": 14.3}, "rev-vdW-DF2 against r²SCAN+rVV10": {"on_each_member's_sign": {"agree": 19, "disagree": 0}, "on_each_pair's_order": {"agree": 165, "disagree": 3, "too_close_to_tell": 3}, "mean_difference": 0.244, "mean_absolute_difference_as_percent_of_the_mean_size": 5.1, "mean_absolute_difference_in_changes_between_members_as_percent_of_their_mean_size": 14.2}, "RPBE against r²SCAN+rVV10": {"on_each_member's_sign": {"agree": 19, "disagree": 0}, "on_each_pair's_order": {"agree": 162, "disagree": 5, "too_close_to_tell": 4}, "mean_difference": -0.585, "mean_absolute_difference_as_percent_of_the_mean_size": 8.9, "mean_absolute_difference_in_changes_between_members_as_percent_of_their_mean_size": 13.1}}}]}